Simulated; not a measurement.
{"film": "amorphous In–Ga–Zn oxide (In:Ga:Zn = 1:2:1)", "defect": "one H in an oxygen vacancy", "method": "Plane-wave PAW DFT in VASP 6.6.1, with the potentials In_d, Ga_d_GW, Zn, O and H, at 450 eV, in a periodic amorphous cell of about 72 metal atoms, made self-consistent at the one k-point (¼, ¼, ¼). Each run begins with a rough one in PBEsol, which in a charged cell gives a BRMIX warning, as it starts from neutral atoms. Every run is a single point at a structure that r²SCAN relaxed in our DFT code, in a cell that a learned potential had quenched. A defect's structure is a minimum from a search about one site. It needn't be the lowest there, nor its charge the stable one. The cell has one defect for about 100 O, and a uniform background cancels any charge. Its O are matched to the perfect film's by the least movement, which also names any vacant site, and a distance from the defect is from the nearest of that site and its H. r²SCAN and LAK are meta-GGAs, and HSE06 is a screened hybrid. A quadrupole coupling, as NMR sees it, is C_Q = eQV_zz/h, where V_zz is the largest principal value in size of the electric field gradient at the nucleus, with the atoms at rest and no spin. η is that tensor's asymmetry, from 0 to 1, and near 1 the sign of C_Q means little. Q is 2.85783 for ²H, −25.58 for ¹⁷O, 772 for ¹¹⁵In, 107 for ⁷¹Ga and 122 for ⁶⁷Zn, in mb (Pyykkö, Mol. Phys. 116, 1328, 2018), the last good to 8%. The cores are frozen, so their polarisation is left out. The atoms described are any H, any hydroxyl's O, the nearest metal to any H on metal and, where electrons are trapped, the nearby metal or pair of metals whose spheres gain most s electrons in r²SCAN. Beside an H, those must also match the metals that hold the electrons in our DFT code. If that leaves no O or no metal, the most changed one is added, which is that within 4 Å whose 1s level the defect moves most, up or down. In, Ga and Zn count as bonded to O within 2.65, 2.35 and 2.5 Å, and to H within 2.45, 2.2 and 2.25, and H to O within 1.3.", "film's_making": "The film is modelled by 8 cubic, periodic and stoichiometric cells of 171 atoms, with no surface and no hydrogen of their own. A learned potential cooled each from a melt, at 10 K/ps from 1,900 to 700 K, at no pressure. r²SCAN relaxed the cells to zero pressure, though a cube keeps a shear stress of about 1 GPa, and aged them: it put a vacancy (neutral, and +2) or a proton at each O, or a hydride beside each metal atom, relaxed, undid that and relaxed again, and kept any form that was over 0.04 eV lower with no O–O or metal–metal bond. A wider search can still find lower ones. A sputtered or ALD film isn't made so, and its structure may differ.", "known_errors": "Against PySCF's r²SCAN with all electrons in 11 small molecules, the gradients at In, Ga and Zn were on average 10 to 12% too small with the usual potentials, and 2 to 4% with semicore ones, which free the next s and p shells. With either they were about 4% too small at O, and 3% too large at H. In four cells of amorphous InGaZnO₄, semicore potentials raised In's by 10%, Ga's by 9% and Zn's by 4%. No value here is corrected for that. In five defects' cells with the usual potentials, a cutoff of 600 eV or four k-points moved an element's in r²SCAN by under 1% on average. No larger cell was tried, and no second code has repeated a film.", "lab_check": "Against seven measured couplings of Zn, Ga and O in crystalline oxides and hydroxides, r²SCAN's median miss was 20%, which misses our bar of 15%, LAK's 20% and HSE06's 18%. r²SCAN's were 20 to 26% too small at three Ga, 43% at the one Zn, and up to 17% too large at three O. With semicore potentials, which we tried afterwards, its median miss was 18%. We found none at In or H, or in a film.", "series": "Quadrupole couplings: single H atoms in oxygen vacancies in amorphous In–Ga–Zn oxide (In:Ga:Zn = 1:2:1)", "cell": {"name": "cell 6, site 161", "atoms_with_no_defect": "In18 Ga36 Zn18 O99", "side_Å": 13.02, "film's_density_g/cm³": 5.66}, "charge": "−1", "hydrogen_is": "H on metal", "metals_about_the_vacant_site_in_the_perfect_film": "InGaZn", "atoms_within_4_Å_of_the_defect_or_described_below,_by_their_numbers_in_this_cell,_xyz_in_Å": "the vacant site: 1.07 0.56 0.04; H 170: 0.00 0.00 0.00; Ga 32: -0.82 1.24 -0.56; In 15: 2.68 0.87 0.16; Zn 59: 0.72 -0.16 1.78; O 72: 2.85 -0.95 -1.17; O 74: -2.54 0.85 0.24; O 85: -1.02 -0.87 2.42; O 102: -1.47 0.60 -2.28; O 96: 0.31 2.53 -1.85; O 79: 0.79 1.42 2.85; O 78: -0.85 2.88 0.47; Ga 18: 0.42 2.91 1.91; O 80: 3.23 1.96 -1.69; O 161: 0.23 -1.84 -2.51; Zn 62: -2.64 -0.71 -1.63; O 142: 1.99 -1.51 2.37; Ga 37: 1.79 1.93 -2.86; Ga 20: 1.99 -1.39 -2.72; O 143: 1.55 3.98 0.90; O 92: 4.10 0.46 1.93; Ga 23: -1.43 -2.66 2.14; O 94: 1.59 0.24 -3.62; O 131: -2.79 -2.59 0.91", "about_this_form": ["A wider search in r²SCAN has since found a lower form at this site and charge.", "In r²SCAN this form's highest filled level lies over the conduction edge or within 0.3 eV of it, so in a larger cell the band may take its electrons.", "Its H is bonded as at charge +1, and metals nearby trap the two further electrons. Except in Ga-rich films with no In, such forms nearly always lie over their site's form at +1 in HSE06, even with the Fermi level at the conduction edge.", "The film doesn't go back once this defect is undone, so its changes include a lasting rearrangement."], "nuclei": [{"nucleus": "²H of atom 170", "is": "an H on metal", "neighbours_(and_how_many_O_each_metal_has)": "Ga at 1.59 Å (4 O), Zn at 1.93 Å (3 O); nearest O at 2.69 and 2.77 Å", "C_Q_MHz": {"r²SCAN": 0.073, "LAK": 0.076, "HSE06": 0.074}, "η": {"r²SCAN": 0.17, "LAK": 0.17, "HSE06": 0.19}}, {"nucleus": "¹⁷O of atom 92", "is": "the most changed O within 4 Å", "neighbours_(and_how_many_O_each_metal_has)": "Ga at 1.81 Å (4 O), Ga at 1.85 Å (4 O), In at 2.31 Å (3 O)", "from_the_defect_Å": 3.57, "in_the_perfect_film": "Ga at 1.85 Å (4 O), Ga at 1.90 Å (4 O), In at 2.10 Å (5 O)", "moved_from_there_Å": 0.4, "in_the_perfect_film_in_r²SCAN": {"C_Q_MHz": 6.94, "η": 0.06}, "C_Q_MHz": {"r²SCAN": 4.95, "LAK": 4.69, "HSE06": 5.16}, "η": {"r²SCAN": 0.62, "LAK": 0.63, "HSE06": 0.64}}, {"nucleus": "⁷¹Ga of atom 32", "is": "the nearest metal to an H on metal", "neighbours": "O at 1.93, 1.94, 1.95 and 2.14 Å; H at 1.59 Å; nearest metal Zn at 2.88 Å", "from_the_defect_Å": 1.59, "in_the_perfect_film": "O at 1.85, 1.92, 1.94, 2.05 and 2.14 Å; nearest metal Zn at 2.89 Å", "moved_from_there_Å": 0.37, "in_the_perfect_film_in_r²SCAN": {"C_Q_MHz": 17.0, "η": 0.46}, "C_Q_MHz": {"r²SCAN": -11.9, "LAK": -12.0, "HSE06": -12.2}, "η": {"r²SCAN": 0.71, "LAK": 0.72, "HSE06": 0.74}}, {"nucleus": "¹¹⁵In of atom 15", "is": "a metal with a share of the trapped electrons", "neighbours": "O at 2.21, 2.26 and 2.31 Å; nearest metal Zn at 2.75 Å", "from_the_defect_Å": 1.64, "in_the_perfect_film": "O at 2.07, 2.08, 2.10, 2.27 and 2.39 Å; nearest metal Ga at 3.23 Å", "moved_from_there_Å": 0.86, "s_electrons_gained_in_r²SCAN": 0.37, "in_the_perfect_film_in_r²SCAN": {"C_Q_MHz": 185, "η": 0.68}, "C_Q_MHz": {"r²SCAN": -238, "LAK": -242, "HSE06": -245}, "η": {"r²SCAN": 0.32, "LAK": 0.33, "HSE06": 0.33}}], "other_atoms_within_4_Å": {"columns": "the atom (and its neighbours), its distance from the defect in Å, C_Q in MHz in the perfect film in r²SCAN, the same here in r²SCAN, LAK and HSE06, and η here in r²SCAN", "rows": ["Zn 59 (3 O and 1 H, was 4 O) 1.91 13.2 14.8 14.8 15.0 0.30", "O 72 (InGaZn) 2.63 6.19 5.15 4.77 5.26 0.65", "O 74 (In2GaZn) 2.69 4.37 5.05 4.68 5.33 0.15", "O 85 (Ga2Zn) 2.76 5.08 4.77 4.48 4.91 0.47", "O 102 (InGaZn2) 2.78 2.86 3.38 3.16 3.54 0.40", "O 96 (InGa2Zn) 2.84 -2.41 2.33 2.27 2.44 0.75", "O 79 (GaZn2) 2.95 5.15 5.81 5.45 5.95 0.38", "O 78 (In2Ga2) 3.04 2.52 2.70 2.58 2.73 0.33", "Ga 18 (4 O) 3.07 -21.5 -19.9 -19.9 -20.9 0.91", "O 80 (InGa2) 3.10 5.91 4.61 4.24 4.81 0.80", "O 161 (InGa2) 3.12 5.34 5.18 4.85 5.36 0.59", "Zn 62 (4 O) 3.18 41.3 50.9 51.7 51.4 0.48", "O 142 (Ga2Zn) 3.25 4.85 5.31 4.84 5.54 0.04", "Ga 37 (4 O) 3.30 12.1 -8.1 -8.1 -8.3 0.93", "Ga 20 (4 O) 3.50 10.5 13.5 13.5 14.2 0.91", "O 143 (InGa2) 3.57 4.73 4.95 4.59 5.21 0.10", "Ga 23 (4 O) 3.70 16.3 15.2 15.1 15.8 0.84", "O 94 (InGa2) 3.71 -3.80 -3.10 -2.89 -3.24 0.67", "O 131 (In3Ga) 3.92 3.05 -2.88 -2.69 -2.96 0.90"]}, "run_times": ["r²SCAN ground state, with core levels and field gradients, in VASP, 2 runs (171 atoms): 1,239 to 1,251 s each on 16 vCPUs (AMD EPYC).", "LAK ground state, with core levels and field gradients, in VASP (171 atoms): 903 s on 16 vCPUs (Intel Xeon).", "HSE06 ground state, with core levels and field gradients, in VASP (171 atoms): 3,355 s on 16 vCPUs (AMD EPYC)."]}